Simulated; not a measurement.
{"formula": "Gd2GeI2", "space_group": "P-3m1", "property": "altermagnetism and spin splitting", "method": {"name": "r²SCAN+rVV10", "program": "dft", "known_error": "Its classing of a given order agreed with a second analysis for all 137 antiferromagnets in our tests, so it is as sure as the calculated order and structure."}, "notes": ["The values leave out spin–orbit coupling.", "The remaining notes are on the crystal's structure and ground state.", "r²SCAN+rVV10 can choose the wrong magnetic order, or give one to a crystal that really has none."], "caution": "The crystal's structure or ground state is in some doubt; see the notes after the results.", "values": {"is_altermagnet": false, "largest_spin_moment_within_a_sphere_μB": 7.06}, "structure": {"cell": {"a": 4.253, "c": 10.645}, "sites": [["Gd", "2d", "1/3", "2/3", 0.1484], ["Ge", "1a", 0, 0, 0], ["I", "2d", "1/3", "2/3", 0.6627]], "relaxed_in": "r²SCAN+rVV10", "starting_structure": "a calculated one from the Open Quantum Materials Database"}, "ground_state": {"method": "r²SCAN+rVV10", "program": "dft", "energy_above_hull_meV_per_atom": 0, "magnetic_order": "antiferromagnetic"}, "notes_on_the_results": {"notes": ["In the calculated order, spins are opposed in 1/3 of the Gd–Gd pairs at 4.00 Å and in 2/3 at 4.25 Å. The real crystal's pattern can be another.", "It isn't an altermagnet, since a translation takes one spin's atoms to the other's, which makes the two spins' bands the same at every k-point. None of the orders that were searched is one.", "The remaining notes are on the crystal's structure and ground state.", "In r²SCAN+rVV10, a gap as narrow as this crystal's is often half the real one, or less."]}}